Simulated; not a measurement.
{"formula": "Ba2FeSbO6", "space_group": "Fm-3m", "property": "lattice thermal conductivity", "of": {"temperature_K": 300}, "method": {"name": "the phonons' Boltzmann equation with three-phonon, four-phonon and isotope scattering but none by spins, and wave-like tunnelling between branches, on forces from r²SCAN+U", "program": "The DFT code, phono3py 4.13 and FourPhonon 1.3, with our own scripts for the force constants", "known_error": "In our test of r²SCAN near 300 K on 44 crystals that are bonded in three dimensions, it lay typically 13% above single crystals' measured values and 50% above polycrystals', and one in ten was off by a factor of 2. None of those was a metal or a magnet, or held hydrogen."}, "notes": ["The crystal is taken as perfectly ordered, and any mixing of its elements on one kind of site, as in a solid solution, would usually lower the conductivity, and greatly if their masses differ widely.", "The conductivity is a mean over directions, for the perfect lattice as it is at 0 K, whether or not that survives to this temperature.", "The force constants were fitted to the forces in 26 randomly displaced supercells, with Born charges found by perturbation theory with PBEsol+U, on the crystal as relaxed in that, with a U of 3.5 eV on Fe.", "The strongest bonds set the cubic forces' share, which says little of a loosely held atom.", "The carriers' medians are weighted by the heat that each mode carries, and that of the free path needn't be the product of the other two. These medians follow whichever modes still carry the heat, so more scattering can raise them.", "Branches are counted from the lowest at each wavevector.", "The phonons' mesh has 729 wavevectors, and a listed mode's share of the heat is that of all its equivalent wavevectors together. The modes nearest Γ also stand for the longer waves that the mesh misses, so their shares, and those of the lowest frequencies, depend on the mesh.", "Tunnelling between branches is in the conductivity, and is left out of the shares of the heat and of the medians.", "The heat capacity and the diffusivity too are the vibrations' alone.", "Wavevectors q are in the reciprocal axes of the conventional cell.", "The values leave out spin–orbit coupling.", "The remaining notes are on the crystal's structure and ground state.", "In our tests on oxides, the gap in r²SCAN with a U missed measured ones by 0.5 eV on average, and was about as often too wide as too narrow.", "r²SCAN+U can choose the wrong magnetic order, or give one to a crystal that really has none."], "structure": {"cell": {"a": 8.111}, "sites": [["Ba", "8c", 0.25, 0.25, 0.25], ["Fe", "4a", 0, 0, 0], ["Sb", "4b", 0.5, 0.5, 0.5], ["O", "24e", 0.253, 0, 0]], "relaxed_in": "r²SCAN+U (U = 2.5 eV on Fe)", "starting_structure": "a calculated one from the Alexandria database"}, "values": {"conductivity_W_per_m_K": 7.0, "isotopically_pure_conductivity_W_per_m_K": 7.1, "conductivity_in_100_nm_grains_W_per_m_K": 4.7, "frequency_below_which_heat_is_carried_in_100_nm_grains_cm-1": {"50%": 94, "90%": 276}, "percent_of_heat_by_the_lowest_three_branches_in_100_nm_grains": 57, "lattice_thermal_diffusivity_mm2_per_s": 2.8, "isochoric_heat_capacity_MJ_per_m3_K": 2.56, "heat_carriers": {"median_free_path_nm": 35, "median_speed_km_per_s": 3.3, "median_lifetime_ps": 9.9, "percent_of_heat_capacity_that_carries_half_the_heat": 0.74}, "frequency_below_which_heat_is_carried_cm-1": {"50%": 78, "90%": 237}, "percent_of_heat_by_frequency_cm-1": {"0 to 50": 15, "50 to 100": 53, "100 to 150": 7, "150 to 200": 13, "200 to 250": 3, "250 to 300": 3, "300 to 350": 2, "over 350": 4}, "percent_of_heat_by_branch": {"1": 17, "2": 24, "3": 29, "4": 1, "5": 1, "6": 2, "7 to 30": 25}, "modes_that_carry_the_most_heat": [{"branch": 3, "at": "q = (1/9, 1/9, 1/9)", "equivalent_wavevectors": 8, "frequency_cm-1": 52, "speed_km_per_s": 6.3, "lifetime_ps": 38, "percent_of_heat": 13.9}, {"branch": 2, "at": "q = (2/9, 0, 0)", "equivalent_wavevectors": 6, "frequency_cm-1": 36, "speed_km_per_s": 3.8, "lifetime_ps": 53, "percent_of_heat": 4.9}, {"branch": 1, "at": "q = (2/9, 0, 0)", "equivalent_wavevectors": 6, "frequency_cm-1": 36, "speed_km_per_s": 3.8, "lifetime_ps": 53, "percent_of_heat": 4.9}, {"branch": 3, "at": "q = (1/3, 1/9, 1/9)", "equivalent_wavevectors": 24, "frequency_cm-1": 90, "speed_km_per_s": 5.0, "lifetime_ps": 10.0, "percent_of_heat": 4.8}, {"branch": 2, "at": "q = (2/9, 2/9, 0)", "equivalent_wavevectors": 12, "frequency_cm-1": 50, "speed_km_per_s": 3.6, "lifetime_ps": 32, "percent_of_heat": 4.3}, {"branch": 3, "at": "q = (2/9, 2/9, 0)", "equivalent_wavevectors": 12, "frequency_cm-1": 80, "speed_km_per_s": 5.4, "lifetime_ps": 14, "percent_of_heat": 4.3}, {"branch": 2, "at": "q = (1/3, 1/9, 1/9)", "equivalent_wavevectors": 24, "frequency_cm-1": 56, "speed_km_per_s": 3.3, "lifetime_ps": 16, "percent_of_heat": 3.4}, {"branch": 3, "at": "q = (2/9, 0, 0)", "equivalent_wavevectors": 6, "frequency_cm-1": 54, "speed_km_per_s": 5.6, "lifetime_ps": 11, "percent_of_heat": 2.3}], "heat_capacity_weighted_anharmonic_linewidth_percent_of_frequency": 2.0, "cubic_forces_at_classical_thermal_displacements_percent_of_harmonic": 17, "four_phonon_percent_of_heat_carrying_phonons_scattering": 7, "tunnelling_percent_of_conductivity": 5}, "ground_state": {"method": "r²SCAN+U", "program": "dft", "energy_above_hull_meV_per_atom": 0, "magnetic_order": "antiferromagnetic"}, "notes_on_the_results": {"notes": ["The forces are those of the antiferromagnetic state that was calculated, at 0 K. Its spins then have less symmetry than the crystal, so the fit averages the force constants over their domains, and misses the harmonic forces by 1.0%. Heat that the spins carry is left out, and so is their scattering of phonons. That scattering would lower the lattice's part, above all where the spins are disordered. In our test at 300 K, MnF₂, MnO and MnTe, and NiO and Fe₂O₃ with a U, came out at 0.7 to 1.4 times their measured conductivities, but Cr₂O₃ at 3.4 times.", "The conductivity would be 8% higher without four-phonon scattering, and 1% higher in the relaxation-time approximation.", "Our own correction for the longest sound waves, which phono3py's mesh samples poorly, gives 14% of the conductivity.", "The grains' walls are taken to scatter every phonon. The conductivity in grains includes 0.35 W/(m K) of tunnelling, which was calculated again with the walls' scattering added to the modes' widths.", "Tunnelling isn't calculated again for the mean values without four-phonon scattering and with one isotope of each element, but is held at 0.35 W/(m K).", "By the fitted force constants, the lowest optical mode at Γ is 129 cm⁻¹, with 100% of its kinetic energy on Ba; and the lowest mode of the waves that double the cell, at L, is 94 cm⁻¹, moving the atoms mostly across the wavevector, with 74% of its kinetic energy on Ba and 17% on Sb. A mode can be low because its atoms are heavy, so these shares needn't show which atom is held most loosely.", "A separate calculation of its harmonic spectrum, by frozen waves, found no imaginary mode at its own wavevectors."]}, "run_times": {"this_property": ["Drawing of randomly displaced supercells: 2 s on 4 vCPUs (Intel Xeon).", "r²SCAN+U single point, 30 runs (spin-polarised): from 14 s (60 atoms, 6 k-points) to 53 s (100 atoms, 2×2×2 k-mesh) on 16 vCPUs (AMD EPYC), summing to 15 min.", "PBEsol+U single point, 2 runs (20 atoms, spin-polarised): 12 s (36 k-points) and 26 s (150 k-points) on 4 vCPUs (AMD EPYC).", "PBEsol+U relaxation (20 atoms, 36 k-points, spin-polarised, 5 steps): 24 s on 4 vCPUs (AMD EPYC).", "PBEsol+U single point with band energies, 2 runs (20 atoms, 150 k-points, spin-polarised): 15 s (bands at 38 k-points) and 16 s (bands at 65 k-points) on 16 vCPUs (AMD EPYC).", "PBEsol+U DFPT permittivity and Born charges with their ground state (20 atoms, 64 k-points, further k-points of its own for the field's response, spin-polarised): 29 s on 16 vCPUs (AMD EPYC).", "phono3py and FourPhonon, phonon Boltzmann transport with three-phonon scattering and randomly sampled four-phonon processes, after a fit of force constants to given forces (10 atoms, 729 three-phonon q-points): 58 s on 16 vCPUs (AMD EPYC).", "Together these used 4.7 vCPU-hours."]}}